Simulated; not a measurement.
{"formula": "PdPt7", "space_group": "Fm-3m", "property": "magnetic moments under pressure", "method": {"name": "r²SCAN, from cells of slightly less and more volume with the shape and atoms relaxed, at 0 K", "program": "dft", "known_error": "In our tests of r²SCAN on three strongly magnetic metals, the net moment's fall with pressure was within 12% of the measured one in two of them, but three times too small in YFe₂, and in 29 crystals whose d ln m/d ln V was 1 or more, another meta-GGA found no magnetic order in half, and typically differed by a factor of two in the rest."}, "notes": ["The values leave out spin–orbit coupling."], "caution": "The crystal's structure or ground state is in some doubt; see the notes after the results.", "values": {"log_moment_slope_with_log_volume": null, "hydrostatic_bulk_modulus_GPa": null}, "structure": {"cell": {"a": 7.867}, "sites": [["Pd", "4a", 0, 0, 0], ["Pt", "4b", 0.5, 0.5, 0.5], ["Pt", "24d", 0, 0.25, 0.25]], "relaxed_in": "r²SCAN", "starting_structure": "a calculated one from the Open Quantum Materials Database"}, "ground_state": {"method": "r²SCAN", "program": "dft", "energy_above_hull_meV_per_atom": 0, "magnetic_order": "ferromagnetic", "kind_of_order_is_decided_in_this_method": false}, "notes_on_the_results": {"notes": ["The moments end in another state, even with no strain, so the numbers that follow may be far off, and don't count as results. With 2% less and more volume (steps of 0.02 in ln V), and the shape and atoms relaxed, in the same magnetic order, the pressure changes by +5.50 and −4.72 GPa, which is a bulk modulus of 255 GPa. The moments are lost when squeezed, so no slope is given. From the squeezed cell to the stretched one, the integral of the spin density's size is 0.000, 0.080 and 0.259 μB per atom.", "The remaining notes are on the crystal's structure and ground state.", "The magnetic order is undecided, since the lowest states are too close to rank with confidence. DFT often gives a metal weak moments that the real one lacks, so this one's may not be real."]}, "run_times": {"this_property": ["r²SCAN relaxation in a fixed cell, 10 runs (16 atoms, 392 k-points, spin-polarised, 1 step): 28 to 43 s each on 16 vCPUs (AMD EPYC), summing to 6.1 min."]}}